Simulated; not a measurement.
{"formula": "K2MnO4", "space_group": "Pnma", "property": "lattice thermal conductivity", "of": {"temperature_K": 600}, "method": {"name": "the phonons' Boltzmann equation with three-phonon, four-phonon and isotope scattering but none by spins, and wave-like tunnelling between branches, on forces from r²SCAN+U", "program": "The DFT code, phono3py 4.13 and FourPhonon 1.3, with our own scripts for the force constants", "known_error": "Our test against measurement left out runs that failed such a check."}, "notes": ["The crystal is taken as perfectly ordered, and any mixing of its elements on one kind of site, as in a solid solution, would usually lower the conductivity, and greatly if their masses differ widely.", "The forces are those of the ferromagnetic state that was calculated, at 0 K. Heat that the spins carry is left out, and so is their scattering of phonons. That scattering would lower the lattice's part, above all where the spins are disordered. In our test at 300 K, MnF₂, MnO and MnTe, and NiO and Fe₂O₃ with a U, came out at 0.7 to 1.4 times their measured conductivities, but Cr₂O₃ at 3.4 times.", "An element's sites are numbered in the order in which the structure lists them.", "Wavevectors q are in the reciprocal axes of the conventional cell.", "The remaining notes are on the crystal's structure and ground state.", "In our tests on oxides, the gap in r²SCAN with a U missed measured ones by 0.5 eV on average, and was about as often too wide as too narrow.", "r²SCAN+U can choose the wrong magnetic order, or give one to a crystal that really has none."], "caution": "Some of these results are doubtful; see the notes after them.", "structure": {"cell": {"a": 7.628, "b": 5.812, "c": 10.321}, "sites": [["K", "4c", 0.0145, 0.25, 0.1965], ["K", "4c", 0.3377, 0.25, 0.9133], ["Mn", "4c", 0.2708, 0.25, 0.5785], ["O", "4c", 0.2038, 0.25, 0.427], ["O", "4c", 0.4848, 0.25, 0.5818], ["O", "8d", 0.1919, 0.0218, 0.6513]], "relaxed_in": "r²SCAN+U (U = 1.7 eV on Mn)", "starting_structure": "a calculated one from the Materials Project"}, "values": {"conductivity_W_per_m_K": null}, "ground_state": {"method": "r²SCAN+U", "program": "dft", "energy_above_hull_meV_per_atom": 0, "magnetic_order": "ferromagnetic", "kind_of_order_is_decided_in_this_method": false}, "notes_on_the_results": {"notes": ["Those differ slightly, which adds to the error of any difference between the runs, and can by itself fail a check.", "The conductivity isn't settled, since the fitted force constants miss the harmonic forces by 5.8%, where the limit is 5%. That is a failure of the fit, which in a magnet or a metal can come of the electrons changing their state as the atoms move.", "Its phonons' widths are on average 64.9% of their frequencies, counting none as over 100%, where we trust this perturbation theory only up to 8%. Without four-phonon scattering, whose calculated rates are unsure once they are so high, the mean width would be 22.8%. The solution itself came to 0.99 W/(m K), as a mean over directions. That and the figures below may be far off, and count as no values. In our tests, crystals that were too anharmonic mostly came out at 0.4 to 0.9 times their measured conductivities, but CuI at 4 times. The force constants were fitted to the forces in 48 randomly displaced supercells, without the long-range forces of Born charges, for which the crystal's gap in r²SCAN+U is too narrow.", "By direction, the solution came to 0.91 W/(m K) along a, 1.04 along b and 1.01 along c.", "The heat capacity is 2.35 MJ/(m³ K). In displacements as large as classical thermal motion's, the cubic forces are 29% of the harmonic ones. The strongest bonds set that figure, which says little of a loosely held atom. Over all the modes, most of which carry little heat, the phonons' widths are on average 64.9% of their frequencies, and would be 22.8% without four-phonon scattering. Four-phonon collisions make 70% of the scattering of those that carry the heat.", "Half of the heat is carried by phonons below 73 cm⁻¹, and nine tenths below 390, in a spectrum that reaches 925 and whose widest gap runs from 399 to 828. Half is carried by free paths of over 0.08 nm, in modes that hold 5.0% of the heat capacity. Half is carried by phonons that are faster than 1.3 km/s, and half by those that live longer than 0.08 ps. These medians follow whichever modes still carry the heat, so more scattering can raise them.", "By frequency, in steps of 100 cm⁻¹ from zero, the shares of the heat are 59, 21, 1, 13, 0, 0, 0, 0 and 5%, with 1% above 900. By branch, counted from the lowest at each wavevector, the first 6 carry 12, 17, 12, 2, 2 and 2%, and the other 78 together 54%.", "These are the 8 modes with the largest shares of the heat on this mesh of 175 wavevectors, each with its number of equivalent wavevectors, its frequency, speed and lifetime, and their joint share: branch 2 at q = (1/5, 0, 0), ×2, 18 cm⁻¹, 2.3 km/s, 0.99 ps, 7.0%; branch 1 at q = (0, 1/7, 1/5), ×4, 6 cm⁻¹, 4.9 km/s, 0.09 ps, 4.1%; branch 3 at q = (0, 1/7, 0), ×2, 24 cm⁻¹, 2.7 km/s, 0.46 ps, 4.0%; branch 2 at q = (0, 0, 1/5), ×2, 11 cm⁻¹, 2.0 km/s, 0.73 ps, 2.4%; branch 2 at q = (0, 1/7, 1/5), ×4, 26 cm⁻¹, 2.5 km/s, 0.20 ps, 2.3%; branch 2 at q = (1/5, 0, 1/5), ×4, 25 cm⁻¹, 2.7 km/s, 0.14 ps, 2.1%; branch 3 at q = (0, 0, 1/5), ×2, 23 cm⁻¹, 3.8 km/s, 0.15 ps, 1.9%; branch 1 at q = (1/5, 1/7, 1/5), ×8, 22 cm⁻¹, 3.0 km/s, 0.05 ps, 1.7%. The modes nearest Γ also stand for the longer waves that the mesh misses, so their shares, and those of the lowest frequencies, depend on the mesh. The four-phonon rates are sampled at random, so the lifetime and share of a mode that is scattered mostly that way can be far off.", "It would be 11% higher without four-phonon scattering, the same with one isotope of each element, and the same by relaxation times, which treat every collision as resisting the flow. Tunnelling between modes gives 98% of it, or 0.97 W/(m K), which is left out of the shares of the heat above. In grains of 100 nm, whose walls scatter every phonon, it is 0.99 W/(m K), or 100% as much. That includes 0.97 W/(m K) of tunnelling, which was calculated again with the walls' scattering added to the modes' widths. Of the heat in those grains, tunnelling aside, half is carried below 74 cm⁻¹ and nine tenths below 390, and the lowest three branches carry 40%. With tunnelling, the conductivity within such a grain is 0.91 W/(m K) along a, 1.04 along b and 1.01 along c. Tunnelling isn't calculated again for the mean values without four-phonon scattering and with one isotope of each element, but is held at 0.97 W/(m K).", "By the fitted force constants, the lowest optical mode at Γ is 33 cm⁻¹, moving the atoms mostly along b, with 61% of its kinetic energy on O (41% on O2 and 20% on O3), 22% on K (14% on K2) and 17% on Mn; and the lowest mode of the waves that double the cell, at q = (0, 0, 1/2), is 14 cm⁻¹, moving the atoms mostly along b, with 48% of its kinetic energy on O (23% on O3 and 22% on O2), 28% on K (14% on K2 and 13% on K1) and 24% on Mn. Under 40 cm⁻¹ the fit can be off by tens of cm⁻¹, and can hide a weak instability. A mode can be low because its atoms are heavy, so these shares needn't show which atom is held most loosely.", "At 600 K its phonons are strongly damped. Heat then also shifts their frequencies, which is left out, and can change the value by a third or more. The widths and the four-phonon share may be too high, and the conductivity too low, since the crystal has stiff bonds, with phonons up to 925 cm⁻¹, and where such bonds swing, as in a molecular ion, this method can overstate four-phonon scattering.", "A separate calculation of its harmonic spectrum, by frozen waves, found no imaginary mode at its own wavevectors.", "The remaining notes are on the crystal's structure and ground state.", "The magnetic order is undecided, since the lowest states are too close to rank with confidence.", "The gap depends on the order: in r²SCAN+U and on the same k-points, another state, with opposed spins and no net moment, has a gap that is 0.20 eV wider."]}, "run_times": {"this_property": ["Drawing of randomly displaced supercells: 2 s on 4 vCPUs (AMD EPYC).", "r²SCAN+U single point, 43 runs (spin-polarised): from 5.4 min (84 atoms, 18 k-points) to 34 min (140 atoms, 15 k-points) on 16 vCPUs (AMD EPYC), summing to 12 h.", "r²SCAN+U single point, 3 runs (140 atoms, spin-polarised): from 21 min (18 k-points) to 78 min (40 k-points) on 32 vCPUs, summing to 2.3 h.", "r²SCAN+U single point, with its SCF unconverged, 5 runs (spin-polarised): from 18 min (84 atoms, 12 k-points) to 2.8 h (140 atoms, 12 k-points) on 16 vCPUs (AMD EPYC), summing to 5.4 h.", "r²SCAN+U single point, with its SCF unconverged, 3 runs (140 atoms, spin-polarised): from 26 min (2×2×2 k-mesh) to 48 min (12 k-points) on 32 vCPUs (AMD EPYC), summing to 2.0 h.", "r²SCAN+U single point, 8 runs (spin-polarised): from 27 min (84 atoms, 12 k-points) to 3.0 h (140 atoms, 12 k-points) on 32 vCPUs, summing to 15 h.", "phono3py and FourPhonon, phonon Boltzmann transport with three-phonon scattering and randomly sampled four-phonon processes, after a fit of force constants to given forces (28 atoms, 175 three-phonon q-points): 5.5 min on 16 vCPUs (AMD EPYC).", "Together these used 889 vCPU-hours."]}}